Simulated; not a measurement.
{"formula": "Sc2V2O7", "space_group": "P-1", "property": "lattice thermal conductivity", "of": {"temperature_K": 300}, "method": {"name": "the phonons' Boltzmann equation with three-phonon, four-phonon and isotope scattering but none by spins, and wave-like tunnelling between branches, on forces from r²SCAN+U", "program": "The DFT code, phono3py 4.13 and FourPhonon 1.3, with our own scripts for the force constants", "known_error": "Our test against measurement left out runs that failed such a check."}, "notes": ["The crystal is taken as perfectly ordered, and any mixing of its elements on one kind of site, as in a solid solution, would usually lower the conductivity, and greatly if their masses differ widely.", "The forces are those of the ferromagnetic state that was calculated, at 0 K. Heat that the spins carry is left out, and so is their scattering of phonons. That scattering would lower the lattice's part, above all where the spins are disordered. In our test at 300 K, MnF₂, MnO and MnTe, and NiO and Fe₂O₃ with a U, came out at 0.7 to 1.4 times their measured conductivities, but Cr₂O₃ at 3.4 times.", "An element's sites are numbered in the order in which the structure lists them.", "Wavevectors q are in the reciprocal axes of the conventional cell.", "The remaining notes are on the crystal's structure and ground state.", "The crystal's structure is within 0.1 Å of space group C2/m.", "r²SCAN+U can choose the wrong magnetic order, or give one to a crystal that really has none.", "A U can give moments to a compound with one d electron that really has none, as it does the metal SrVO₃, and VO₂, whose ions really pair.", "With a U, an order of the d orbitals can distort a crystal far more than it really does."], "caution": "Some of these results are doubtful; see the notes after them.", "values": {"conductivity_W_per_m_K": null}, "structure": {"cell": {"a": 5.447, "b": 7.076, "c": 7.827, "alpha": 86.2, "beta": 80.23, "gamma": 70.53}, "sites": [["Sc", "2i", 0.1848, 0.3424, 0.3426], ["Sc", "2i", 0.1885, 0.8442, 0.844], ["V", "2i", 0.2446, 0.8229, 0.4329], ["V", "2i", 0.2501, 0.3244, 0.9248], ["O", "2i", 0.0671, 0.0802, 0.3502], ["O", "2i", 0.0769, 0.5773, 0.8485], ["O", "2i", 0.0999, 0.6301, 0.4247], ["O", "2i", 0.1058, 0.1284, 0.9308], ["O", "2i", 0.44, 0.2981, 0.0982], ["O", "2i", 0.446, 0.8003, 0.5975], ["O", "2i", 0.4974, 0.7522, 0.2502]], "relaxed_in": "r²SCAN+U (U = 1 eV on V)", "starting_structure": "a calculated one from the Materials Project"}, "ground_state": {"method": "r²SCAN+U", "program": "dft", "energy_above_hull_meV_per_atom": 17, "magnetic_order": "ferromagnetic", "kind_of_order_is_decided_in_this_method": false}, "notes_on_the_results": {"notes": ["The conductivity isn't settled, since the fitted force constants miss the cubic forces by 31.7%, where the limit is 25%. That is a failure of the fit, which in a magnet or a metal can come of the electrons changing their state as the atoms move.", "The solution itself came to 6.27 W/(m K), as a mean over directions. That and the figures below may be far off, and count as no values. The force constants were fitted to the forces in 68 randomly displaced supercells, with Born charges found by perturbation theory with PBEsol+U, on the crystal as relaxed in that, with a U of 2.4 eV on V.", "By direction, the solution came to 5.75 W/(m K) along a, 6.36 along b and 6.21 along c, and its principal values are 5.53, 6.18 and 7.09. The lowest lies 23° from a.", "The heat capacity is 2.44 MJ/(m³ K). In displacements as large as classical thermal motion's, the cubic forces are 16% of the harmonic ones. The strongest bonds set that figure, which says little of a loosely held atom. Over all the modes, most of which carry little heat, the phonons' widths are on average 2.3% of their frequencies. Four-phonon collisions make 7% of the scattering of those that carry the heat.", "Half of the heat is carried by phonons below 74 cm⁻¹, and nine tenths below 278, in a spectrum that reaches 843. Half is carried by free paths of over 35 nm, in modes that hold 0.75% of the heat capacity. Half is carried by phonons that are faster than 3.6 km/s, and half by those that live longer than 8.7 ps. These medians follow whichever modes still carry the heat, so more scattering can raise them.", "By frequency, in steps of 50 cm⁻¹ from zero, the shares of the heat are 26, 43, 12, 5, 3, 2, 2, 2 and 1%, with 4% above 450. By branch, counted from the lowest at each wavevector, the first 6 carry 29, 23, 20, 2, 2 and 2%, and the other 60 together 23%.", "These are the 8 modes with the largest shares of the heat on this mesh of 315 wavevectors, each with its number of equivalent wavevectors, its frequency, speed and lifetime, and their joint share: branch 3 at q = (0, 1/7, 0), ×2, 58 cm⁻¹, 7.9 km/s, 20 ps, 3.4%; branch 1 at q = (0, 1/7, 0), ×2, 27 cm⁻¹, 4.0 km/s, 69 ps, 3.1%; branch 2 at q = (0, 1/7, 0), ×2, 30 cm⁻¹, 4.2 km/s, 51 ps, 2.5%; branch 3 at q = (1/9, 0, 0), ×2, 59 cm⁻¹, 7.8 km/s, 13 ps, 2.2%; branch 3 at q = (1/9, 1/7, 0), ×2, 60 cm⁻¹, 7.0 km/s, 14 ps, 2.0%; branch 1 at q = (0, 0, 1/5), ×2, 32 cm⁻¹, 4.0 km/s, 32 ps, 1.9%; branch 3 at q = (0, 0, 1/5), ×2, 67 cm⁻¹, 7.4 km/s, 9.2 ps, 1.8%; branch 2 at q = (1/9, 0, 1/5), ×2, 41 cm⁻¹, 4.1 km/s, 33 ps, 1.7%. The modes nearest Γ also stand for the longer waves that the mesh misses, so their shares, and those of the lowest frequencies, depend on the mesh.", "It would be 7% higher without four-phonon scattering, the same with one isotope of each element, and the same by relaxation times, which treat every collision as resisting the flow. Tunnelling between modes gives 12% of it, or 0.77 W/(m K), which is left out of the shares of the heat above. Our own correction for the longest sound waves, which phono3py's mesh samples poorly, gives 14% of the conductivity. In grains of 100 nm, whose walls scatter every phonon, it is 4.53 W/(m K), or 72% as much. Of the heat in those grains, tunnelling aside, half is carried below 92 cm⁻¹ and nine tenths below 356, and the lowest three branches carry 59%. With the bulk crystal's tunnelling, the conductivity within such a grain is 4.35 W/(m K) along a, 4.33 along b and 4.62 along c. Tunnelling isn't calculated again for the mean values without four-phonon scattering, with one isotope of each element and in grains, but is held at 0.77 W/(m K).", "By the fitted force constants, the lowest optical mode at Γ is 105 cm⁻¹, with 69% of its kinetic energy on O (24% on O3 and 15% on O4) and 22% on V (15% on V1); and the lowest mode of the waves that double the cell, at q = (1/2, 0, 0), is 74 cm⁻¹, with 38% of its kinetic energy on Sc (29% on Sc1), 33% on O and 29% on V (22% on V1).", "A separate calculation of its harmonic spectrum, by frozen waves, found no imaginary mode at its own wavevectors.", "The remaining notes are on the crystal's structure and ground state.", "The crystal's relaxation began in space group C2/m with 11 atoms in the primitive cell, and didn't keep that symmetry.", "Learned potentials relaxed some other structures of this formula and put them higher, and DFT didn't calculate them, so one may still be lower."]}, "run_times": {"this_property": ["Drawing of randomly displaced supercells: 7 s on 4 vCPUs (AMD EPYC).", "r²SCAN+U single point, 72 runs (spin-polarised): from 1.9 min (132 atoms, 4 k-points) to 24 min (220 atoms, 4 k-points) on 16 vCPUs (AMD EPYC), summing to 7.5 h.", "r²SCAN+U single point, 2 runs (220 atoms, 12 k-points, spin-polarised): 11 to 14 min each on 32 vCPUs (AMD EPYC).", "PBEsol+U single point, 4 runs (spin-polarised): from 21 s (22 atoms, 160 k-points) to 64 s (44 atoms, 96 k-points) on 16 vCPUs (AMD EPYC), summing to 2.2 min.", "PBEsol+U search for the lowest filling of the orbitals (44 atoms, 8 k-points, spin-polarised, light settings): 2.6 min on 16 vCPUs (AMD EPYC).", "PBEsol+U relaxation, 2 runs (44 atoms, spin-polarised): 55 s (80 k-points, 2 steps) and 89 s (36 k-points, 9 steps) on 16 vCPUs (AMD EPYC).", "PBEsol+U single point with band energies, 2 runs (22 atoms, 160 k-points, spin-polarised): 29 s (bands at 60 k-points) and 47 s (bands at 247 k-points) on 16 vCPUs (AMD EPYC).", "PBEsol+U DFPT permittivity and Born charges with their ground state (22 atoms, 90 k-points, 384-point k-mesh for the field's response in a reduced basis, spin-polarised): 11 min on 32 vCPUs (AMD EPYC).", "phono3py and FourPhonon, phonon Boltzmann transport with three-phonon scattering and randomly sampled four-phonon processes, after a fit of force constants to given forces (22 atoms, 315 three-phonon q-points): 18 min on 16 vCPUs (AMD EPYC).", "Together these used 147 vCPU-hours."]}}